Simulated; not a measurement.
{"formula": "Ca3NbO6", "space_group": "R-3", "property": "relaxed structure and formation energy", "method": {"name": "r²SCAN", "program": "dft", "known_error": "On oxides and halides in our tests, it missed measured formation enthalpies by 0.07 eV per atom and volumes by 1% on average. Its competing phases and elements may have used any of our builds. Put on one zero, their energies agreed within 0.13 meV per atom in nine of ten, but about one magnetic run in fifty ended in another state."}, "notes": ["A learned potential took the relaxation's first steps, and DFT finished it. No distortion of lower symmetry was looked for, except any that an order of spins or orbitals brings, so the crystal may be unstable against one.", "The hull is built from a list of measured and predicted phases of these elements, in the same method. Most of those were relaxed by a learned potential and then loosely by DFT, which in a few left the potential's cell as it was.", "In our tests the cohesive energies of 22 transition metals missed by 0.4 eV per atom on average, and a compound carries its elements' errors in proportion.", "The states at the Fermi level are averaged over about 0.1 eV.", "A label such as Nb1 counts that element's sites, in the structure's order.", "The formation energy is relative to fcc Ca, bcc Nb and O₂ molecules.", "r²SCAN can give a metal moments that are too large, or that the real one lacks, and can choose the wrong order."], "caution": "Some of these results are doubtful; see the notes after them.", "structure": {"cell": {"a": 9.479, "c": 11.047}, "sites": [["Ca", "18f", 0.0399, 0.2688, 0.2055], ["Nb", "3a", 0, 0, 0], ["Nb", "3b", 0, 0, 0.5], ["O", "18f", 0.026, 0.1791, 0.8918], ["O", "18f", 0.0282, 0.1907, 0.4038]], "relaxed_in": "r²SCAN", "before_relaxation": {"source": "a calculated one from the Alexandria database", "space_group": "R-3", "cell": {"a": 9.575, "c": 11.182}, "sites": [["Ca", "18f", 0.0401, 0.2684, 0.2055], ["Nb", "3a", 0, 0, 0], ["Nb", "3b", 0, 0, 0.5], ["O", "18f", 0.0261, 0.18, 0.8914], ["O", "18f", 0.029, 0.1919, 0.4035]]}}, "values": {"formation_energy_eV_per_atom": -2.979, "energy_above_hull_meV_per_atom": 99, "cohesive_energy_eV_per_atom": 5.95, "band_gap_eV": 0.0, "states_at_fermi_level_per_eV_per_atom": 0.75, "unenhanced_sommerfeld_coefficient_mJ_per_K2_per_mol_of_atoms": 1.76, "density_g_per_cm3": 3.58, "volume_Å3_per_atom": 14.33, "magnetic_order": "ferromagnetic", "kind_of_order_is_decided_in_this_method": false, "net_moment_μB_per_formula_unit": 1.0, "dimensions_of_bonding": 3, "is_polar": false, "nearest_neighbours_Å": {"Nb–O": 1.99, "Ca–O": 2.3}, "neighbours": {"Ca": "6 O at 2.30 to 2.44 Å", "Nb1": "6 O at 1.99 Å [NbO₆ octahedron]", "Nb2": "6 O at 2.00 Å [NbO₆ octahedron, angles 86 to 94°]", "O1": "1 Nb at 1.99 Å and 3 Ca (1 at 2.30 and 2 at 2.36 Å)", "O2": "1 Nb at 2.00 Å and 3 Ca (1 at 2.30, 1 at 2.37 and 1 at 2.44 Å)"}, "shortest_distances_of_other_pairs_Å": {"Ca–Nb": 3.29, "Ca–Ca": 3.49}, "lowest_mixture_of_other_formulas": [{"formula": "Ca4Nb2O9", "space_group": "P2_1/c", "share_of_atoms": 0.75, "formation_energy_eV_per_atom": -3.243, "structure_is_from": "the Materials Project"}, {"formula": "CaO2", "space_group": "C2/c", "share_of_atoms": 0.15, "formation_energy_eV_per_atom": -2.161, "structure_is_from": "OQMD"}, {"formula": "CaO", "space_group": "Fm-3m", "share_of_atoms": 0.1, "formation_energy_eV_per_atom": -3.219, "structure_is_from": "the Materials Project"}], "energy_above_that_mixture_meV_per_atom": 99}, "notes_on_the_results": {"notes": ["Through its 6 O, Ca shares edges with 4 Ca and 2 Nb, and corners with 4 Ca (Ca–O–Ca 114 to 122°) and 2 Nb. Through its 6 O, each Nb shares edges with 6 Ca, and corners with 6 Ca.", "Another structure of this formula, one from the Materials Project in space group P2_1/c, lies 5 meV per atom above the crystal, which counts as a tie, and its volume is about 7% smaller.", "The magnetic order is undecided, since the lowest states are too close to rank with confidence.", "The crystal's carriers and moments are those of holes in its anions' p bands. A functional without exact exchange spreads such holes too far, and so can a hybrid on the same symmetric structure. A real crystal would probably trap them, on single anions or in bonds between two, and not be a magnetic metal."]}, "run_times": {"relaxation_and_ground_state": ["The learned potential PET-MAD, first guess at the structure, which DFT may not use (20 atoms): 12 s on 4 vCPUs (AMD EPYC).", "r²SCAN single point, 2 runs (20 atoms): 12 s (32 k-points, spin-polarised) and 12 s (108 k-points, light settings) on 4 vCPUs (AMD EPYC).", "r²SCAN single point, 16 runs: from 8 s (20 atoms, 108 k-points, spin-polarised, light settings) to 3.7 min (40 atoms, 216 k-points, spin-polarised) on 16 vCPUs (AMD EPYC), summing to 9.7 min.", "r²SCAN relaxation (20 atoms, 128 k-points, spin-polarised, 5 steps): 19 s on 16 vCPUs (AMD EPYC).", "r²SCAN single point with band energies, 3 runs (20 atoms, 432 k-points, spin-polarised): from 26 s (bands at 38 k-points) to 45 s (bands at 136 k-points) on 16 vCPUs (AMD EPYC), summing to 99 s.", "Together these used 3.2 vCPU-hours."]}}